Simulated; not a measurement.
{"formula": "C8H14ClN3O4", "space_group": "P-1", "property": "refractive index and optical absorption", "method": {"name": "r²SCAN+rVV10 by independent particles, moved to HSE06's gap, without excitons, local fields, phonons or spin–orbit coupling", "program": "dft", "known_error": "In our tests on three crystals of molecules or rare-gas atoms the refractive index was 6 to 9% too high, partly because their relaxed cells are denser than the measured ones."}, "notes": ["Local fields, which are strong in a molecule or a molecular ion, would lower the index most along its bonds, and can halve the birefringence, though they hardly changed a carbonate's.", "The onsets rest on HSE06's gap, which is too narrow in such crystals, and leave out excitons, which lower a real edge and so take back much of that error, or reverse it. In our two tests, that gap lay 0.3 and 0.4 eV above the measured edge of absorption.", "Coordinates of k are in the reciprocal axes of the conventional cell.", "The remaining notes are on the crystal's structure and ground state.", "In a crystal of molecules, the gap in r²SCAN+rVV10 was typically 35 to 45% narrower than by G₀W₀ in our tests."], "structure": {"cell": {"a": 7.417, "b": 7.646, "c": 11.459, "alpha": 82.11, "beta": 78.52, "gamma": 58.69}, "sites": [["C", "2i", 0.0069, 0.0161, 0.2502], ["C", "2i", 0.0115, 0.1149, 0.6412], ["C", "2i", 0.2042, 0.8328, 0.7994], ["C", "2i", 0.2735, 0.9489, 0.8583], ["C", "2i", 0.3701, 0.6959, 0.7015], ["C", "2i", 0.3309, 0.3592, 0.4561], ["C", "2i", 0.4544, 0.1404, 0.8374], ["C", "2i", 0.4664, 0.092, 0.3177], ["H", "2i", 0.0669, 0.1098, 0.2717], ["H", "2i", 0.0434, 0.7972, 0.9605], ["H", "2i", 0.0551, 0.2219, 0.6621], ["H", "2i", 0.0875, 0.6313, 0.8599], ["H", "2i", 0.1186, 0.9188, 0.1772], ["H", "2i", 0.1452, 0.7947, 0.3874], ["H", "2i", 0.124, 0.0244, 0.5663], ["H", "2i", 0.1713, 0.4252, 0.4339], ["H", "2i", 0.2897, 0.5115, 0.0172], ["H", "2i", 0.3069, 0.2509, 0.8888], ["H", "2i", 0.3601, 0.4774, 0.4732], ["H", "2i", 0.3514, 0.2559, 0.534], ["H", "2i", 0.4233, 0.9457, 0.1052], ["H", "2i", 0.5056, 0.2177, 0.7638], ["O", "2i", 0.1982, 0.0032, 0.9607], ["O", "2i", 0.3437, 0.5573, 0.9379], ["O", "2i", 0.3629, 0.5534, 0.6721], ["O", "2i", 0.3438, 0.0421, 0.3759], ["N", "2i", 0.1552, 0.7034, 0.8929], ["N", "2i", 0.4108, 0.0007, 0.789], ["N", "2i", 0.5135, 0.7537, 0.6456], ["Cl", "2i", 0.1198, 0.4674, 0.1589]], "relaxed_in": "r²SCAN+rVV10", "starting_structure": "a measured one from the Crystallography Open Database"}, "values": {"refractive_index_at_long_wavelengths": 1.64, "electronic_permittivity": 2.7, "refractive_index_at_589_nm": 1.67, "refractive_index_at_589_nm_by_polarisation": {"at 58° from c": 1.55, "at 39° from c": 1.67, "at 36° from a": 1.77}, "birefringence_at_long_wavelengths": 0.194, "birefringence_at_589_nm": 0.213, "abbe_number": 41, "onset_of_direct_absorption_at_1_per_μm_eV": 4.89, "onset_above_band_gap_eV": 0.14, "onset_of_direct_absorption_at_10_per_μm_eV": 5.52, "direct_absorption_at_589_nm_per_μm": 0, "efficiency_of_an_ideal_solar_cell_0.5_μm_thick_by_direct_absorption_percent": 0.0}, "ground_state": {"method": "r²SCAN+rVV10", "program": "dft", "energy_above_hull_meV_per_atom": 235, "magnetic_order": "none"}, "notes_on_the_results": {"notes": ["Every transition is moved up by 1.00 eV, which makes the least direct gap 4.75 eV, as in HSE06. That is also its band gap.", "The transition across r²SCAN+rVV10's least direct gap, at the zone-boundary point k = (0.5, 0, 0), is weak: its Kane energy 2|p|²/m is 0.03 eV, as a mean over polarisations. The first transition at that point whose mean Kane energy is 1 eV or more lies 0.86 eV higher.", "Some polarisation reaches 1 per μm at 4.75 eV, and at 4.98 eV all of them do, a spread of 0.23 eV. The first polarisation lies at 29° from a and the last nearly perpendicular to the ac plane, 82° apart. In between, the strongest absorption falls back to 0.71 per μm, at 4.84 eV.", "Up to 12 eV, the mean ε₂, smoothed by 0.1 eV, has 6 peaks, of which the lowest in energy and the most prominent are 2.5 at 6.0 eV, 1.4 at 6.9 eV, 1.2 at 7.5 eV and 1.4 at 8.7 eV."]}, "run_times": {"this_property": ["HSE06 single point with band energies (60 atoms, 12 k-points, bands at 6 k-points): 22 s on 16 vCPUs (AMD EPYC).", "r²SCAN+rVV10 single point with independent-particle optics (60 atoms, 40 k-points, 229 bands, k·p interpolation between the k-points): 48 s on 16 vCPUs (AMD EPYC).", "r²SCAN+rVV10 single point with independent-particle optics (60 atoms, 40 k-points, 1 k-point for the optics, 88 empty bands): 30 s on 16 vCPUs (AMD EPYC).", "Together these used 27 vCPU-minutes."]}}